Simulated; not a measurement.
{"formula": "W2OF8", "space_group": "P1", "property": "magnetic ordering temperature, exchange couplings and magnons", "method": {"name": "r²SCAN+U+rVV10 (U = 3 eV on W) fit to collinear orders' energies, with a classical Monte Carlo", "program": "The DFT code and UppASD 6.0.2", "known_error": "On oxides and fluorides with a U it was mostly too low, and came within a quarter of the measured ordering temperature for 7 of 9 in our first test but only 1 of 11 in a second, where it gave 0.1 to 2 times the measured one, and it was far too high for a ferromagnetic iodide."}, "notes": ["These values belong to the calculated collinear order, which may well not be the real one, and another order would have others.", "The couplings are from the energies of collinear orders, with the relaxed crystal held. 25 runs were made, in cells of up to 44 atoms. The k-meshes have 16 to 36 points.", "The model leaves out anisotropy, which can hold a collinear order against a small gain.", "The Curie–Weiss temperature is much rougher than an ordering temperature, and can have the wrong sign where couplings compete.", "A coupling's neighbours are the number of such pairs that an atom of its first site has, on average.", "With the same couplings, quantum spins S would have mean-field and Curie–Weiss temperatures (S + 1)/S times as large as these classical ones.", "With a U the couplings and magnons may still be too strong. Classical spins order too low, which can hide that in the temperature.", "An element's sites are numbered as they come in the structure.", "The values leave out spin–orbit coupling.", "The remaining notes are on the crystal's structure and ground state.", "The magnetic orders were compared without spin–orbit coupling, which is strong on W, and can change which is lowest.", "r²SCAN+U+rVV10 can choose the wrong magnetic order, or give one to a crystal that really has none.", "A U can give moments to a compound with one d electron that really has none, as it does the metal SrVO₃, and VO₂, whose ions really pair.", "With a U, an order of the d orbitals can distort a crystal far more than it really does."], "caution": "Some of these results are doubtful; see the notes after them.", "values": {"neel_temperature_K": null, "mean_field_temperature_K": null, "curie_weiss_temperature_K": -233, "model_keeps_the_order": false, "magnon_bandwidth_meV": null, "mean_spins_with_what_they_induce_μB": {"W2": 1.0, "W1": 1.0}, "chief_couplings": [{"pair": "W2–W1", "distance_Å": 3.35, "neighbours": 1, "spins": "opposed", "J_meV": 2.8}, {"pair": "W2–W1", "distance_Å": 3.72, "neighbours": 1, "spins": "opposed", "J_meV": -62.6}, {"pair": "W1–W1", "distance_Å": 4.85, "neighbours": 2, "spins": "opposed", "J_meV": -0.42}, {"pair": "W1–W1", "distance_Å": 6.11, "neighbours": 2, "spins": "parallel", "J_meV": 0.7}, {"pair": "W2–W2", "distance_Å": 6.11, "neighbours": 2, "spins": "parallel", "J_meV": -0.6}]}, "structure": {"cell": {"a": 4.843, "b": 4.854, "c": 6.525, "alpha": 85.09, "beta": 75.59, "gamma": 78.18}, "sites": [["W", "1a", 0, 0, 0], ["W", "1a", 0.113, 0.2393, 0.4952], ["O", "1a", 0.0647, 0.1158, 0.246], ["F", "1a", 0.1458, 0.3239, 0.7977], ["F", "1a", 0.2619, 0.5498, 0.3574], ["F", "1a", 0.3735, 0.8125, 0.9046], ["F", "1a", 0.4723, 0.0183, 0.4853], ["F", "1a", 0.6403, 0.2225, 0.0102], ["F", "1a", 0.7435, 0.4374, 0.5867], ["F", "1a", 0.8294, 0.7021, 0.1372], ["F", "1a", 0.9657, 0.9174, 0.6973]], "relaxed_in": "r²SCAN+U+rVV10 (U = 3 eV on W)", "starting_structure": "a calculated one from the Alexandria database"}, "ground_state": {"method": "r²SCAN+U+rVV10", "program": "dft", "energy_above_hull_meV_per_atom": 36, "magnetic_order": "antiferromagnetic"}, "notes_on_the_results": {"notes": ["They are fitted to E = −Σ J e·e over pairs of unit vectors, so a positive J favours parallel spins. There are 16 couplings, out to 6.5 Å, which take in those of longer bonds. Of the couplings, 11 are too small to tell from none, and taken as none. The fit misses the energies by 0.20 meV per spin, where those energies span 66 meV per spin. One of the orders lies 2.7 meV per spin below the calculated order.", "All of one atom's couplings add up to: W2 +58.5, W1 +62.1 meV. In such a sum each counts as positive where it favours this order. In the model, parallel spins lie 60 meV per spin above this order, with the structure held.", "Cooled in UppASD, the model ends in another collinear order, 2.8 meV per spin below this order. That gain is 8.6% of the cooled state's energy. In that state the W2–W1 pairs at 3.35 Å that are opposed in this order have a mean cosine of +1.00.", "In a classical Monte Carlo (UppASD) the cooled state orders at 11 K, against 255 K in mean field. Since that state isn't the collinear order that was calculated, neither of its temperatures is given as a value. In one direction its order has next to no stiffness, since its layers or chains are hardly coupled or since couplings cancel, and a lone layer or chain of such spins never quite orders. So the Monte Carlo's figure is only an estimate: the temperature at which the order spreads across the finite sample that was simulated, or across one of its layers. Whether and where the real crystal orders would depend on its anisotropy and on quantum fluctuations, which are left out.", "Once relaxed, the crystal with parallel spins lies only 8.4 meV per spin above this order, which is far less than in the model. So that state has another structure or other moments, which the model leaves out.", "The remaining notes are on the crystal's structure and ground state.", "The crystal's relaxation began in space group Cm with 11 atoms in the primitive cell, and didn't keep that symmetry.", "The gap in r²SCAN+U+rVV10 may be too narrow, but a U on Mo or W can also open a gap in a crystal that is really a metal.", "A U works against bonds between atoms of Mo or W, and favours moments in their place: in our tests with r²SCAN, it removed the pairs of MoO₂'s measured structure, and took the real La₂Mo₂O₇ from 9 to 67 meV per atom above the hull. Here such atoms have moments and lie near enough to bond, so those moments, the structure and any gap may be false, and the crystal may seem more stable than it is."]}, "run_times": {"this_property": ["r²SCAN+U+rVV10 single point, 25 runs (spin-polarised): from 14 s (22 atoms, 36 k-points) to 68 s (44 atoms, 3×3×3 k-mesh) on 16 vCPUs (AMD EPYC), summing to 16 min.", "UppASD, classical Heisenberg Monte Carlo temperature scan with the model's ground state (4 spins and 10 couplings per cell, supercells of some thousands of spins): 32 s on 16 vCPUs (AMD EPYC).", "Together these used 4.4 vCPU-hours."]}}